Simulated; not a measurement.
{"formula": "NiCoP4O12", "space_group": "C2/c", "property": "lattice thermal conductivity", "of": {"temperature_K": 600}, "method": {"name": "the phonons' Boltzmann equation with three-phonon, four-phonon and isotope scattering but none by spins, and wave-like tunnelling between branches, on forces from r²SCAN+U", "program": "The DFT code, phono3py 4.13 and FourPhonon 1.3, with our own scripts for the force constants", "known_error": "In our test of r²SCAN near 300 K on 7 crystals with such strongly damped phonons, it was typically a factor of 1.4 from the measured value, and mostly too low. None of those was a metal or a magnet, or held hydrogen."}, "notes": ["The crystal is taken as perfectly ordered, and any mixing of its elements on one kind of site, as in a solid solution, would usually lower the conductivity, and greatly if their masses differ widely.", "The conductivity is a mean over directions, for the perfect lattice as it is at 0 K, whether or not that survives to this temperature.", "The force constants were fitted to the forces in 36 randomly displaced supercells, with Born charges found by perturbation theory with PBEsol+U, on the crystal as relaxed in that, with a U of 3.32 eV on Co and 6.2 eV on Ni.", "The forces are those of the antiferromagnetic state that was calculated, at 0 K. Heat that the spins carry is left out, and so is their scattering of phonons. That scattering would lower the lattice's part, above all where the spins are disordered. In our test at 300 K, MnF₂, MnO and MnTe, and NiO and Fe₂O₃ with a U, came out at 0.7 to 1.4 times their measured conductivities, but Cr₂O₃ at 3.4 times.", "The strongest bonds set the cubic forces' share, which says little of a loosely held atom.", "The carriers' medians are weighted by the heat that each mode carries, and that of the free path needn't be the product of the other two. These medians follow whichever modes still carry the heat, so more scattering can raise them.", "Branches are counted from the lowest at each wavevector.", "The phonons' mesh has 150 wavevectors, and a listed mode's share of the heat is that of all its equivalent wavevectors together. The modes nearest Γ also stand for the longer waves that the mesh misses, so their shares, and those of the lowest frequencies, depend on the mesh. The four-phonon rates are sampled at random, so the lifetime and share of a mode that is scattered mostly that way can be far off.", "Tunnelling between branches is in the conductivity, and is left out of the shares of the heat and of the medians.", "An element's sites are numbered in the order in which the structure lists them.", "The heat capacity and the diffusivity too are the vibrations' alone.", "Wavevectors q are in the reciprocal axes of the conventional cell.", "The remaining notes are on the crystal's structure and ground state.", "In our tests on oxides, the gap in r²SCAN with a U missed measured ones by 0.5 eV on average, and was about as often too wide as too narrow.", "r²SCAN+U can choose the wrong magnetic order, or give one to a crystal that really has none."], "caution": "Some of these results are doubtful; see the notes after them.", "values": {"conductivity_W_per_m_K": 1.2, "conductivity_by_axis_W_per_m_K": {"a": 1.1, "b": 1.3, "c": 1.2}, "principal_conductivities_W_per_m_K": [1.1, 1.3, 1.3], "isotopically_pure_conductivity_W_per_m_K": 1.2, "conductivity_in_100_nm_grains_W_per_m_K": 1.2, "conductivity_by_axis_within_one_100_nm_grain_W_per_m_K": {"a": 1.1, "b": 1.2, "c": 1.1}, "frequency_below_which_heat_is_carried_in_100_nm_grains_cm-1": {"50%": 87, "90%": 518}, "percent_of_heat_by_the_lowest_three_branches_in_100_nm_grains": 48, "lattice_thermal_diffusivity_mm2_per_s": 0.41, "isochoric_heat_capacity_MJ_per_m3_K": 2.99, "heat_carriers": {"median_free_path_nm": 1.8, "median_speed_km_per_s": 2.4, "median_lifetime_ps": 0.98, "percent_of_heat_capacity_that_carries_half_the_heat": 1.2}, "frequency_below_which_heat_is_carried_cm-1": {"50%": 75, "90%": 505}, "percent_of_heat_by_frequency_cm-1": {"0 to 200": 78, "200 to 400": 10, "400 to 600": 4, "600 to 800": 1, "800 to 1000": 0, "1000 to 1200": 4, "over 1200": 2}, "percent_of_heat_by_branch": {"1": 18, "2": 18, "3": 15, "4": 2, "5": 1, "6": 2, "7 to 108": 44}, "modes_that_carry_the_most_heat": [{"branch": 1, "at": "q = (0, 0, 1/5)", "equivalent_wavevectors": 2, "frequency_cm-1": 26, "speed_km_per_s": 3.4, "lifetime_ps": 11, "percent_of_heat": 5.0}, {"branch": 2, "at": "q = (1/3, 1/5, 0)", "equivalent_wavevectors": 4, "frequency_cm-1": 47, "speed_km_per_s": 3.6, "lifetime_ps": 3.3, "percent_of_heat": 3.4}, {"branch": 3, "at": "q = (1/3, 0, −1/5)", "equivalent_wavevectors": 2, "frequency_cm-1": 50, "speed_km_per_s": 4.8, "lifetime_ps": 2.7, "percent_of_heat": 3.3}, {"branch": 3, "at": "q = (0, 1/5, 0)", "equivalent_wavevectors": 2, "frequency_cm-1": 51, "speed_km_per_s": 5.9, "lifetime_ps": 2.0, "percent_of_heat": 3.1}, {"branch": 3, "at": "q = (0, 0, 1/5)", "equivalent_wavevectors": 2, "frequency_cm-1": 42, "speed_km_per_s": 4.9, "lifetime_ps": 2.9, "percent_of_heat": 2.8}, {"branch": 1, "at": "q = (0, 1/5, 0)", "equivalent_wavevectors": 2, "frequency_cm-1": 28, "speed_km_per_s": 3.4, "lifetime_ps": 5.2, "percent_of_heat": 2.6}, {"branch": 1, "at": "q = (1/3, 1/5, −1/5)", "equivalent_wavevectors": 4, "frequency_cm-1": 40, "speed_km_per_s": 3.0, "lifetime_ps": 3.5, "percent_of_heat": 2.6}, {"branch": 2, "at": "q = (0, 0, 1/5)", "equivalent_wavevectors": 2, "frequency_cm-1": 33, "speed_km_per_s": 4.2, "lifetime_ps": 3.6, "percent_of_heat": 2.5}], "heat_capacity_weighted_anharmonic_linewidth_percent_of_frequency": 6.4, "that_linewidth_without_four_phonon_scattering_percent": 3.3, "cubic_forces_at_classical_thermal_displacements_percent_of_harmonic": 18, "four_phonon_percent_of_heat_carrying_phonons_scattering": 40, "tunnelling_percent_of_conductivity": 57}, "structure": {"cell": {"a": 11.72, "b": 8.29, "c": 9.875, "beta": 118.26}, "sites": [["Ni", "4c", 0.25, 0.25, 0], ["Co", "4e", 0, 0.5549, 0.25], ["P", "8f", 0.0092, 0.2365, 0.4761], ["P", "8f", 0.1962, 0.0074, 0.697], ["O", "8f", 0.0346, 0.3802, 0.4079], ["O", "8f", 0.0503, 0.2547, 0.9181], ["O", "8f", 0.0766, 0.1105, 0.1561], ["O", "8f", 0.1424, 0.1409, 0.5646], ["O", "8f", 0.2025, 0.4162, 0.8249], ["O", "8f", 0.2343, 0.0773, 0.8491]], "relaxed_in": "r²SCAN+U (U = 2.4 eV on Ni and 2.3 eV on Co)", "starting_structure": "a calculated one from the Alexandria database"}, "ground_state": {"method": "r²SCAN+U", "program": "dft", "energy_above_hull_meV_per_atom": 0, "magnetic_order": "antiferromagnetic"}, "notes_on_the_results": {"notes": ["Those differ slightly, which adds to the error of any difference between the runs, and can by itself fail a check.", "The direction of the lowest principal value lies 19° from a.", "The conductivity would be 51% higher without four-phonon scattering, and unchanged in the relaxation-time approximation.", "Our own correction for the longest sound waves, which phono3py's mesh samples poorly, gives 6% of the conductivity.", "The grains' walls are taken to scatter every phonon. The conductivity in grains includes 0.70 W/(m K) of tunnelling, which was calculated again with the walls' scattering added to the modes' widths. The values by axis within one grain include tunnelling.", "Tunnelling isn't calculated again for the mean values without four-phonon scattering and with one isotope of each element, but is held at 0.70 W/(m K).", "By the fitted force constants, the lowest optical mode at Γ is 71 cm⁻¹, with 90% of its kinetic energy on O (32% on O4 and 30% on O3); and the lowest mode of the waves that double the cell, at the zone-boundary point q = (1, 0, 0), is 55 cm⁻¹, with 79% of its kinetic energy on O (31% on O3 and 24% on O4). A mode can be low because its atoms are heavy, so these shares needn't show which atom is held most loosely.", "At 600 K its phonons are strongly damped. Heat then also shifts their frequencies, which is left out, and can change the value by a third or more.", "A separate calculation of its harmonic spectrum, by frozen waves, found no imaginary mode at its own wavevectors."]}, "run_times": {"this_property": ["Drawing of randomly displaced supercells: 9 s on 4 vCPUs (AMD EPYC).", "r²SCAN+U single point, 30 runs (spin-polarised): from 3.0 min (216 atoms, 1 k-point) to 48 min (360 atoms, 2 k-points) on 16 vCPUs, summing to 6.3 h.", "r²SCAN+U single point, 2 runs (360 atoms, 2 k-points, spin-polarised): 8.2 to 20 min each on 32 vCPUs.", "r²SCAN+U single point, with its SCF unconverged, 6 runs (spin-polarised): from 24 min (288 atoms, 1 k-point) to 3.1 h (288 atoms, 2 k-points) on 16 vCPUs (AMD EPYC), summing to 6.7 h.", "r²SCAN+U single point, with its SCF unconverged (360 atoms, 2 k-points, spin-polarised): 64 min on 32 vCPUs (AMD EPYC).", "r²SCAN+U single point, 7 runs (spin-polarised): from 27 min (288 atoms, 1 k-point) to 4.1 h (360 atoms, 2 k-points) on 32 vCPUs, summing to 9.7 h.", "r²SCAN+U single point (216 atoms, 1 k-point, spin-polarised): 27 min on 16 vCPUs (AMD EPYC).", "PBEsol+U single point, 3 runs (72 atoms, spin-polarised): from 21 s (18 k-points) to 40 s (60 k-points) on 16 vCPUs (AMD EPYC), summing to 86 s.", "PBEsol+U search for the lowest filling of the orbitals (72 atoms, 6 k-points, spin-polarised, light settings): 4.6 min on 16 vCPUs (AMD EPYC).", "PBEsol+U relaxation (72 atoms, 18 k-points, spin-polarised, 8 steps): 49 s on 16 vCPUs (AMD EPYC).", "PBEsol+U single point with band energies, 2 runs (72 atoms, 60 k-points, spin-polarised): 62 s (bands at 16 k-points) and 1.8 min (bands at 61 k-points) on 16 vCPUs.", "PBEsol+U DFPT permittivity and Born charges with their ground state (72 atoms, 18 k-points, spin-polarised): 46 min on 16 vCPUs (AMD EPYC).", "phono3py and FourPhonon, phonon Boltzmann transport with three-phonon scattering and randomly sampled four-phonon processes, after a fit of force constants to given forces (36 atoms, 150 three-phonon q-points): 13 min on 16 vCPUs (Intel Xeon).", "Together these used 593 vCPU-hours."]}}